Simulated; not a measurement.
{"formula": "SrAu2Si", "space_group": "Cmcm", "property": "orbital make-up of the electronic states", "method": {"name": "r²SCAN, with Löwdin's projections of the states", "program": "our DFT code", "known_error": "In our tests on 61 crystals, our DFT code and VASP agreed within 0.05 eV on a centre and 1 point on a share nine times in ten, but another choice of orbitals often changes a share by 10 to 60% of itself, and typically moves a centre by 0.1 eV, or by 0.3 for an early metal's d and 0.7 for a metal's p."}, "notes": ["Our DFT code projects the states on free atoms' orbitals, made orthogonal by Löwdin's method, and our own script averages over energy, so counts and shares are approximate.", "A shell's centre is the mean energy of the middle 80% of its filled states, over all its element's atoms, and its marks are the means around their 10% and 90% points. Its count includes its share of the bonds, so a formally empty shell has one too.", "Energies are from the Fermi level, and states are counted down to −12 eV, or −17 for Si 3p. A shell may have gaps between its marks, so its centre is a mean and needn't be a level. Weight in a distant band can pull a mark far out, and the centre too.", "Densities of states are of both spins, and are converged to about 5%, except beside narrow peaks and in dips. Those at the Fermi level are averaged over about 0.1 eV, so beside a steep edge they take in its tail.", "The rest of the states lies in shells that aren't named, such as most elements' outer s, or in no orbital, as between the atoms. Most metals' empty p shells aren't projected on, so their neighbours' counts and shares take in part of that weight.", "The empty d shell of Sr is projected on for the shares, and not for the counts.", "The d shell of Sr is wide enough to take in part of the neighbours' states, so its weight at the Fermi level can be too high.", "These states are calculated without spin–orbit coupling, which would split Au 5d."], "values": {"filled_shells": {"Au 5d": {"electrons_per_atom": 9.7, "centre_eV": -4.94, "lower_mark_eV": -6.4, "upper_mark_eV": -3.5}, "Si 3p": {"electrons_per_atom": 3.3, "centre_eV": -3.57, "lower_mark_eV": -7.0, "upper_mark_eV": -0.6}}, "states_at_the_fermi_level_per_eV_per_atom": 0.32, "mean_states_per_eV_per_atom_in_ranges_from_the_fermi_level": {"−1.5 to 0 eV": 0.4, "−0.3 to 0 eV": 0.41, "0 to 0.3 eV": 0.27, "0 to 1.5 eV": 0.3}, "shares_at_the_fermi_level_percent": {"Si 3p": 32, "Sr 4d": 31, "Au 5d": 12, "the rest": 25}, "states_at_the_fermi_level_per_eV_per_atom_of_its_element": {"Sr 4d": 0.4, "Au 5d": 0.075, "Si 3p": 0.41}}, "structure": {"cell": {"a": 4.203, "b": 11.411, "c": 7.211}, "sites": [["Sr", "4c", 0, 0.0414, 0.25], ["Au", "8f", 0, 0.3393, 0.0547], ["Si", "4c", 0, 0.7609, 0.25]], "relaxed_in": "r²SCAN", "starting_structure": "a calculated one from the Alexandria database"}, "ground_state": {"method": "r²SCAN", "program": "our DFT code", "energy_above_hull_meV_per_atom": 109, "magnetic_order": "none"}, "notes_on_the_results": {"notes": ["Within 1.5 eV of the Fermi level the density of states, per eV and atom and averaged over about 0.1 eV, is highest (0.52) at −1.00 eV. Within 1.5 eV of the Fermi level it is lowest (0.24) at +1.45 eV."]}, "run_times": {"this_property": ["Our DFT code, r²SCAN single point with density of states, 2 runs (8 atoms, 405 k-points, 2,601-point k-mesh for the density of states): 18 to 20 s each on 16 vCPUs (AMD EPYC).", "Of these, the runs added for the analysis of the shells (methods run: r²SCAN) used 4.8 vCPU-minutes.", "Of these, the runs added for the analysis of the Fermi level (methods run: r²SCAN) used 5.3 vCPU-minutes.", "A calculation may also rest on runs that weren't added for it."]}}